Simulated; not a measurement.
{"formula": "BaAg3Al2", "space_group": "Cmcm", "property": "orbital make-up of the electronic states", "method": {"name": "r²SCAN, with Löwdin's projections of the states", "program": "our DFT code", "known_error": "In our tests on 61 crystals, our DFT code and VASP agreed within 0.05 eV on a centre and 1 point on a share nine times in ten, but another choice of orbitals often changes a share by 10 to 60% of itself, and typically moves a centre by 0.1 eV, or by 0.3 for an early metal's d and 0.7 for a metal's p."}, "notes": ["Our DFT code projects the states on free atoms' orbitals, made orthogonal by Löwdin's method, and our own script averages over energy, so counts and shares are approximate.", "A shell's centre is the mean energy of the middle 80% of its filled states, over all its element's atoms, and its marks are the means around their 10% and 90% points. Its count includes its share of the bonds, so a formally empty shell has one too.", "Energies are from the Fermi level, and states are counted down to −12 eV, or −17 for Ba 5p and Al 3p. A shell may have gaps between its marks, so its centre is a mean and needn't be a level. Weight in a distant band can pull a mark far out, and the centre too.", "Densities of states are of both spins, and are converged to about 5%, except beside narrow peaks and in dips. Those at the Fermi level are averaged over about 0.1 eV, so beside a steep edge they take in its tail.", "The rest of the states lies in shells that aren't named, such as most elements' outer s, or in no orbital, as between the atoms. Most metals' empty p shells aren't projected on, so their neighbours' counts and shares take in part of that weight.", "The empty d shell of Ba is projected on for the shares, and not for the counts.", "The d shell of Ba is wide enough to take in part of the neighbours' states, so its weight at the Fermi level can be too high.", "These states are calculated without spin–orbit coupling, which would split Ba 5p."], "values": {"filled_shells": {"Ba 5p": {"electrons_per_atom": 6.0, "centre_eV": -14.11, "lower_mark_eV": -14.3, "upper_mark_eV": -13.9}, "Ag 4d": {"electrons_per_atom": 9.8, "centre_eV": -5.35, "lower_mark_eV": -6.2, "upper_mark_eV": -4.4}, "Al 3p": {"electrons_per_atom": 2.8, "centre_eV": -2.91, "lower_mark_eV": -6.8, "upper_mark_eV": -0.5}}, "states_at_the_fermi_level_per_eV_per_atom": 0.45, "mean_states_per_eV_per_atom_in_ranges_from_the_fermi_level": {"−1.5 to 0 eV": 0.37, "−0.3 to 0 eV": 0.43, "0 to 0.3 eV": 0.44, "0 to 1.5 eV": 0.35}, "shares_at_the_fermi_level_percent": {"Al 3p": 36, "Ba 5d": 33, "Ag 4d": 6, "the rest": 25}, "states_at_the_fermi_level_per_eV_per_atom_of_its_element": {"Ba 5d": 0.88, "Ag 4d": 0.057, "Al 3p": 0.48}}, "structure": {"cell": {"a": 11.107, "b": 8.773, "c": 5.514}, "sites": [["Ba", "4c", 0, 0.1745, 0.25], ["Ag", "4c", 0, 0.5642, 0.25], ["Ag", "8g", 0.1999, 0.7732, 0.25], ["Al", "8e", 0.2958, 0, 0]], "relaxed_in": "r²SCAN", "starting_structure": "a calculated one from the Open Quantum Materials Database"}, "ground_state": {"method": "r²SCAN", "program": "our DFT code", "energy_above_hull_meV_per_atom": 0, "magnetic_order": "none"}, "notes_on_the_results": {"notes": ["Within 1.5 eV of the Fermi level the density of states, per eV and atom and averaged over about 0.1 eV, is highest (0.48) at +0.05 eV. Within 1.5 eV of the Fermi level it is lowest (0.23) at −1.30 eV."]}, "run_times": {"this_property": ["Our DFT code, r²SCAN single point with density of states, 2 runs (12 atoms, 175 k-points, 1,200-point k-mesh for the density of states): 35 to 37 s each on 16 vCPUs (AMD EPYC).", "Of these, the runs added for the analysis of the shells (methods run: r²SCAN) used 9.3 vCPU-minutes.", "Of these, the runs added for the analysis of the Fermi level (methods run: r²SCAN) used 9.9 vCPU-minutes.", "A calculation may also rest on runs that weren't added for it."]}}